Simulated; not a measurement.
{"formula": "Ba3InSe4Br", "space_group": "I4/mcm", "property": "point defect", "of": {"defect": "Ba vacancy", "site": ["Ba", "8h", 0.1506, 0.6506, 0]}, "method": {"name": "r²SCAN+rVV10 supercell at one k-point, searched from several starting structures in PBEsol, corrected for its size, and set against HSE06's band edges", "program": "VASP 6.6.1, with our DFT code for the band edges and the permittivity, and pydefect 0.10.1 for the correction", "known_error": "This sort of defect wasn't checked systematically, but donors' levels deeper than 0.1 eV were 0.4 eV from measured ones on average, and anion vacancies' 0.6 eV, and localised holes were up to 0.8 eV too deep; formation energies were 0.5 eV off for Schottky and Frenkel pairs, nearly all in halides, and a like calculation of neutral oxygen vacancies was 0.8 eV off."}, "notes": ["Charges from +2 to −2 were calculated, in a supercell of 54 atoms whose images lie 9.7 Å apart. There, at one mean-value k-point, away from Γ, VASP relaxed 35 defect structures with PBEsol, and then, with r²SCAN+rVV10, the best at each charge that the defect held. A relaxation stops, often at its first step in the second functional, once it is predicted to gain under 4 meV more in the first or 8 meV in the second, and that gain is counted. One that runs out of steps may have up to 50 meV left. The size correction (after Kumagai and Oba) uses a static permittivity of 16 to 20 by axis. Of two sites it is on the one that is lowest at a charge of −2, by 0.64 eV in PBEsol. Its other charges were started only there, and on another site its levels may differ.", "The remaining notes are on the crystal's structure and ground state.", "The gap in r²SCAN+rVV10 is typically 20 to 30% too narrow, by our tests."], "caution": "Some of these results are doubtful; see the notes after them.", "structure": {"cell": {"a": 8.663, "c": 14.992}, "sites": [["Ba", "4a", 0, 0, 0.25], ["Ba", "8h", 0.1506, 0.6506, 0], ["In", "4b", 0, 0.5, 0.25], ["Se", "16l", 0.1614, 0.6614, 0.3578], ["Br", "4c", 0, 0, 0]], "relaxed_in": "r²SCAN+rVV10", "starting_structure": "a calculated one from the Open Quantum Materials Database"}, "values": {"host_band_gap_eV": 3.15, "stable_charges": [2, 0, -1, -2], "further_charges_may_be_stable": true, "transition_levels": [{"charges": "+2/0", "above_valence_band_eV": 0.64, "below_conduction_band_eV": 2.51}, {"charges": "0/-1", "above_valence_band_eV": 0.72, "below_conduction_band_eV": 2.43}, {"charges": "-1/-2", "above_valence_band_eV": 0.9, "below_conduction_band_eV": 2.25, "kind": "hole localised at the defect"}], "formation_energy_with_fermi_level_at_valence_band_top_eV": {"+2": 0.07, "0": 1.36, "-1": 2.08, "-2": 2.98}, "formation_energy_with_fermi_level_in_mid_gap_eV": -0.17, "growth_for_these_energies": {"favours_the_defect": "most", "chemical_potentials_from_elements_at_0_K_eV": {"Ba": -4.68}, "in_equilibrium_with": ["solid BaBr₂ from the Materials Project", "solid Ba₂In₂Se₅ from the Materials Project", "solid BaSe₃ from the Materials Project"]}, "opposite_growth": {"chemical_potentials_from_elements_at_0_K_eV": {"Ba": -3.41}, "in_equilibrium_with": ["elemental In", "solid BaBr₂ from the Materials Project", "solid BaSe from the Materials Project"], "adds_to_formation_energy_eV": 1.28}, "unpaired_electrons": {"+2": 0, "0": 0, "-1": 1, "-2": 0}, "capture_of_a_carrier": {"charge_before": -1, "captures": "electron", "zero_phonon_line_eV": 2.25, "relaxation_energy_eV": 0.91, "mean_phonon_energy_meV": 17, "huang_rhys_factor": 55.2, "classical_barrier_to_nonradiative_capture_eV": 0.49, "emission_peak_if_radiative_eV": 1.33, "emission_width_at_300_K_eV": 0.52}}, "ground_state": {"method": "r²SCAN+rVV10", "program": "our DFT code", "energy_above_hull_meV_per_atom": 0, "magnetic_order": "none"}, "notes_on_the_results": {"notes": ["Aligned by the mean electrostatic potential, HSE06's valence-band top lies 0.31 eV below r²SCAN+rVV10's, and its conduction-band bottom 0.20 eV above r²SCAN+rVV10's, whose gap is 2.64 eV with the supercell's settings. Unless it is said below, a deep level stays put while those edges move, so its depth changes by that edge's shift.", "The level (+2/0) takes more than one electron at once, and there the charge +1 lies at most 0.64 eV higher (which is what a free hole adds to the charge of 0), so the size of any negative U isn't known. At the level (−1/−2) the hole is localised on a pair of Se that were 3.78 Å apart. Its energy is taken from the orbital that it empties, in the distorted cell with that orbital filled, since r²SCAN would spread it out, and moves with the valence-band top from r²SCAN to HSE06.", "At a charge of −2, its 6 nearest Se (at first 3.14 to 3.44 Å away) move by up to 0.2 Å outwards and 0.2 Å inwards, its 2 nearest Br (at first 3.30 Å away) move by under 0.05 Å on average, and its nearest Ba (at first 3.69 Å away) moves about 0.4 Å inwards. At a charge of 0, its 6 nearest Se (at first 3.14 to 3.44 Å away) move by up to 0.6 Å outwards and 0.2 Å inwards, its 2 nearest Br (at first 3.30 Å away) move by under 0.05 Å on average, and its nearest Ba (at first 3.69 Å away) moves about 0.25 Å inwards, and two Se have formed a bond of 2.38 Å. At a charge of +2, one Se atom nearby moves 2.7 Å, into the empty site, and then has 2 Se at 2.43 Å. At a charge of −1 the defect has the localised hole. It is shared by two Se, which close from 3.78 to 3.09 Å and hold 47% and 34% of its orbital.", "At a charge of −1 the defect can capture an electron from the conduction-band bottom, which frees 2.25 eV. The atoms then move, by 6.3 amu^½ Å in mass-weighted distance, and give 0.91 eV to phonons, so the emission peaks at 1.33 eV. Of that relaxation, 0.18 eV is the correction for the cell's size, mostly for the ions' polarisation beyond it. The motion and its forces are only those within the cell. By the forces that set off that motion, the phonons' mean energy is 17 meV, and so the Huang–Rhys factor is 55. That makes the band 0.29 eV wide at half its height in the cold, and 0.52 eV at 300 K. The two states' parabolas cross 0.49 eV up, which is the classical barrier to capture without light. Any error in HSE06's gap passes into these energies. Stiff modes rule the phonons' mean energy, so the Huang–Rhys factor is a lower bound. In our tests in GaN, this method's emission peaks were 0.15 to 0.9 eV too low.", "At a charge of +2 at least one starting structure didn't settle, or rearranged the whole cell, and is left out. At a charge of 0 or above, the vacancy's holes can bond the anions around it in many ways. So further starting structures brought those anions together, or moved one towards the empty site. The most promising new structures, if any, were also relaxed in r²SCAN+rVV10, and count where it finds them clearly lower. A still lower one isn't ruled out.", "By this method a hole also traps itself in the perfect crystal, by 0.37 eV, so no more than the rest of its depth binds it to the defect.", "Br₂ is taken as no richer than at 1000 K and 1 bar, and all else is at 0 K. With the Fermi level less than 1.66 eV below the conduction-band bottom its energy is below zero, so it would form until it had pushed the Fermi level back.", "The charge −1 is stable by only 0.09 eV, which is within this method's error, so it may not be stable at all. Only the nearest neighbours are listed, so longer bonds may be left out. HSE06 often makes so wide a gap too narrow, by a few tenths of an eV or, in the widest, by over 2 eV, so levels may lie further from one edge or both than is given, and one just inside the true gap may be missed. The edges' error also passes into the formation energies of charged states, and of those with a shallow or localised carrier."]}, "run_times": {"this_property": ["Our DFT code, r²SCAN single point, 2 runs (18 atoms): 13 s (16 k-points) and 21 s (75 k-points) on 4 vCPUs (AMD EPYC).", "Our DFT code, r²SCAN single point with band energies (18 atoms, 16 k-points, bands at 37 k-points): 15 s on 16 vCPUs (AMD EPYC).", "Our DFT code, r²SCAN single point with band energies, 2 runs (18 atoms, 16 k-points): 19 s (bands at 6 k-points) and 26 s (bands at 13 k-points) on 4 vCPUs (AMD EPYC).", "Our DFT code, HSE06 single point with band energies (18 atoms, 16 k-points, bands at 2 k-points): 2.0 min on 16 vCPUs (Intel Xeon).", "Our DFT code, r²SCAN single point with band energies (18 atoms, 32 k-points, bands at 4 k-points): 9 s on 4 vCPUs (AMD EPYC).", "Our DFT code, r²SCAN DFPT Γ-point phonons, permittivity and Born charges with their ground state (18 atoms, 32 k-points, further k-points of its own for the field's response): 92 s on 16 vCPUs (Intel Xeon).", "pydefect, finite-size charge corrections, 39 runs: 2 to 5 s each on 4 vCPUs (AMD EPYC), summing to 1.8 min.", "Its runs, timed or not, include those on the perfect crystal, and any on an element, but not those behind its hull of competing phases."]}}